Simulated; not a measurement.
{"formula": "Ca2ZrF8", "space_group": "I-42m", "property": "dielectric response", "method": {"name": "r²SCAN perturbation theory, at 0 K", "program": "dft", "known_error": "In our tests against measurements, in r²SCAN, electronic permittivities under 5, in transition metals' compounds, were typically 10% off (4 crystals), and static ones under 20 were 4% off (85, mostly measured at room temperature)."}, "notes": ["The indices and the reflectance, at normal incidence, hold well below the gap and above the vibrations, and the polarisability is by Clausius and Mossotti's relation. A single permittivity is a mean over directions, and the single index and the reflectance follow from the mean electronic permittivity. The principal indices are listed lowest first, and the birefringence is their spread.", "Tensors have x along a and y in the plane of a and b, and a Born tensor is that of the atom at its site's listed position, with a row for each direction of the field. An element's sites are numbered in the structure's order.", "The listed frequencies are harmonic, at Γ and transverse, with each degenerate set given once, and a negative one is imaginary. Stability away from Γ wasn't calculated.", "The static permittivity is for a cell that keeps its shape, so it leaves out any part from a piezoelectric strain.", "The remaining notes are on the crystal's structure and ground state.", "The gap of a halide in r²SCAN is typically 25 to 35% too narrow, by our tests."], "caution": "Some of these results are doubtful; see the notes after them.", "structure": {"cell": {"a": 5.2, "c": 11.217}, "sites": [["Ca", "4e", 0, 0, 0.3274], ["Zr", "2a", 0, 0, 0], ["F", "8i", 0.1792, 0.1792, 0.1633], ["F", "8i", 0.2393, 0.2393, 0.4442]], "relaxed_in": "r²SCAN", "starting_structure": "a calculated one, made by putting other elements into a structure from the Materials Project or the Crystallography Open Database and relaxing it with the learned potential PET-OMat"}, "values": {"static_permittivity": 12.3, "electronic_permittivity": 2.28, "ionic_permittivity": 10.0, "refractive_index": 1.51, "principal_refractive_indices": [1.505, 1.505, 1.516], "birefringence": 0.011, "reflectance_below_the_gap": 0.041, "electronic_polarisability_Å3_per_formula_unit": 10.8, "static_permittivity_tensor": [[13.8, 0, 0], [0, 13.8, 0], [0, 0, 9.33]], "electronic_permittivity_tensor": [[2.27, 0, 0], [0, 2.27, 0], [0, 0, 2.3]], "born_charges_e": [{"site": "Ca", "mean": 2.48, "tensor": [[2.43, 0.06, 0], [0.06, 2.43, 0], [0, 0, 2.57]]}, {"site": "Zr", "mean": 4.61, "tensor": [[4.67, 0, 0], [0, 4.67, 0], [0, 0, 4.48]]}, {"site": "F1", "mean": -1.18, "tensor": [[-1.04, -0.35, -0.16], [-0.35, -1.04, -0.16], [-0.14, -0.14, -1.45]]}, {"site": "F2", "mean": -1.21, "tensor": [[-1.34, -0.67, -0.38], [-0.67, -1.34, -0.38], [-0.35, -0.35, -0.95]]}], "infrared_active_frequencies_cm-1": [83, 141, 179, 199, 255, 271, 276, 306, 336, 347, 388, 510, 520], "permittivity_that_each_adds": [5.21, 0.87, 1.81, 0.0, 0.61, 0.17, 0.09, 0.17, 0.13, 0.08, 0.24, 0.57, 0.07], "other_optical_frequencies_cm-1": [-19, 107, 166, 240, 273, 311, 312, 383, 595], "highest_polar_longitudinal_frequency_cm-1": 627}, "ground_state": {"method": "r²SCAN", "program": "dft", "energy_above_hull_meV_per_atom": 35, "magnetic_order": "none"}, "notes_on_the_results": {"notes": ["Of the 10.0 that the ions add to the mean permittivity, 5.21 comes from the vibration at 83 cm⁻¹ (kinetic energy 72% F and 28% Ca), 1.81 from that at 179 cm⁻¹ (69% F and 23% Ca) and 0.87 from that at 141 cm⁻¹ (92% F).", "The lowest optical vibration's kinetic energy is 100% F, and the highest one's 99% F.", "The lowest frequency is too near zero to tell whether the crystal would distort, since for such a vibration a real one under 29 cm⁻¹ can't be told from an imaginary one.", "By site, the lowest vibration's kinetic energy is 79% F2 and 21% F1."]}, "run_times": {"this_property": ["r²SCAN DFPT Γ-point phonons, permittivity and Born charges with their ground state (11 atoms, 75 k-points, further k-points of its own for the field's response): 16 s on 16 vCPUs (AMD EPYC)."]}}